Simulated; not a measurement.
{"property": "adsorption energy", "adsorbate": "SiMe3(NMe2)", "adsorbate_name": "(dimethylamino)trimethylsilane", "adsorbate_formula": "C5H15NSi", "surface": "graphite(0001)", "series": ["Adsorption of SiMe3(NMe2) on layered materials, changing the material"], "definition": "The energy of the slab with one adsorbate, less those of the relaxed clean slab and the free adsorbate, so that a negative one means binding. It has no zero-point, thermal or spin–orbit term.", "method": "Plane-wave PAW DFT, with a dipole correction and Gaussian smearing of 0.2 eV, extrapolated to none. r²SCAN+rVV10 relaxed the slabs at a cutoff of 570 eV with a shifted 3×3 mesh. rev-vdW-DF2 and RPBE-D3 are self-consistent single points on those structures, at 510 eV. D3 is the dftd3 library's, with zero damping for RPBE. The free adsorbate is in a box, at Γ with 0.01 eV of smearing, relaxed from a conformer that the learned potential OrbMol chose. The DFT code's cutoffs are the middle of a smooth edge, and its single points have its search for lower electronic states. The slab's runs have no spin.", "slab": "The slab was cut from the bulk crystal, with 3 sheets. The lowest 2 are held. Its cell has 150 C, and one adsorbate on one side, which is 0.77 per nm².", "search": "The learned potential PET-MAD with D3 and another learned potential proposed poses from 240 starts and 48 further moves. DFT took a few steps in 10 trials, and went on to relax 4. The search was for the whole molecule, and didn't look for its reactions, whose products may lie much lower. Starts were put in contact, so a barrier may lie between the gas and a structure here.", "known_errors": "Against 9 measured energies of hydrocarbons, N₂ and CO on graphite or graphene, r²SCAN+rVV10 passed our check. It missed them by 0.01 eV on average (3% of their mean), and changes between like cases by 0.02 eV (7%). The other methods' errors in the energies were 6% in rev-vdW-DF2 and 6% in RPBE-D3. None of those adsorbates had Si, so this case counts as unchecked. In 76 adsorptions of molecules on silicon and, less often, its oxide and nitride, mostly weak ones, the mean differences from our values corrected to CCSD(T) were 8% (0.05 eV) for r²SCAN+rVV10, 10% for rev-vdW-DF2, 12% for ωB97M-V, 15% for RPBE-D3 and 17% for HSE06-D3. In 70 random cases, two searches that were at least as thorough as this one differed by over 0.05 eV in five (by up to 1.2 eV, or about 50%), and in a sixth only one of them found a minimum with the molecule whole. So a lower structure is missed in a few per cent or more. In 25 cases, 1.3 to 2 times the area moved the energy by 0.02 eV on average (1%), and 0.19 at most. In 27 cases on nine crystalline faces, a slab half as thick again moved it by 0.01 eV on average (1%) and 0.08 at most, but on rutile TiO₂(110) the thickness moved it by up to 0.3 eV (12%).", "adsorption_energy_eV": {"r²SCAN+rVV10": -0.6, "rev-vdW-DF2": -0.56, "RPBE-D3": -0.57}, "agreement": "The 3 functionals agree on the sign. They span 0.04 eV, or 7% of r²SCAN+rVV10's value.", "log10_of_the_desorption_rate_per_s": {"about": "Only an estimate, which takes the binding energy for the barrier. Its prefactor of 1e16 per second is assumed, and could be off by two or three powers of ten. Each 0.1 eV of error in the energy is about another, and r²SCAN+rVV10 mostly binds too strongly, so the true rate is probably higher, and may lie outside the range. A reaction may come first.", "150 °C": {"r²SCAN+rVV10": 9, "range_over_the_functionals": [9, 9]}, "300 °C": {"r²SCAN+rVV10": 11, "range_over_the_functionals": [11, 11]}}, "in_r²SCAN+rVV10": {"geometry": {"about": "A bond here is a distance within 0.4 Å of the sum of two covalent radii, or 0.3 Å with H.", "binding": "No atom of it is within bonding distance of the surface, and it has no ordinary hydrogen bond.", "pair_that_comes_nearest_to_a_bond_ang": {"adsorbate H to surface C": 2.72}, "height_of_its_lowest_N_over_the_outermost_C_ang": 3.28, "largest_move_in_the_slab_but_for_H_ang": {"C": 0.06}, "shortest_distance_to_its_periodic_images_ang": 6.67}, "parts_of_the_energy_eV": {"straining_the_slab": 0.0, "straining_the_adsorbate": 0.01, "joining_the_two_in_those_shapes": -0.61}, "rVV10's_term_within_the_whole_eV": -0.44, "bader_charges_e": {"net_on_the_adsorbate's_atoms": 0.0}, "dipole_of_the_free_adsorbate_debye": 0.21, "work_function_clean_and_covered_eV": [4.29, 4.21], "other_relaxed_structures": [{"binding": "No atom of it is within bonding distance of the surface, and it has no ordinary hydrogen bond.", "energy_from_the_same_zero_eV": -0.56}], "structure": {"about": "In Å, from the slab's nearest atom, with z along the outward normal.", "cell_ang": [[12.274, 0.0, 0.0], [-6.137, 10.629, 0.0], [0.0, 0.0, 28.0]], "adsorbate": ["Si -0.93 -2.22 4.11", "C -0.94 -0.42 3.61", "H -0.96 -0.31 2.53", "H -1.82 0.07 4.02", "H -0.06 0.12 3.98", "C -2.54 -3.03 3.61", "H -3.38 -2.46 4.01", "H -2.63 -4.05 3.99", "H -2.65 -3.06 2.52", "C -0.76 -2.33 5.97", "H -0.75 -3.37 6.32", "H -1.58 -1.82 6.48", "H 0.18 -1.87 6.31", "C 1.70 -2.44 3.38", "N 0.38 -3.03 3.29", "C 0.45 -4.48 3.39", "H 1.66 -1.36 3.21", "H 2.36 -2.86 2.62", "H 2.19 -2.61 4.36", "H -0.53 -4.92 3.21", "H 0.82 -4.83 4.36", "H 1.13 -4.87 2.62"], "nearest_atoms_of_the_slab": ["C 0.00 0.00 0.00", "C -1.23 0.71 0.00", "C -3.68 -3.54 0.01", "C -2.45 -4.25 0.00", "C -3.68 -2.13 0.01", "C 0.00 -1.42 0.00", "C 0.00 -4.25 0.00", "C -1.23 -3.54 0.00", "C 1.23 -3.54 0.00", "C -2.45 0.00 0.01", "C 1.23 -2.13 0.00", "C 2.45 -4.25 0.01", "C 0.00 -5.67 0.01", "C 2.45 -1.42 0.01", "C 3.68 -3.54 0.01", "C -2.45 -1.42 0.01", "C 3.68 -2.12 0.01", "C 1.23 -6.38 0.01", "C 2.45 -5.67 0.01", "C -1.23 -2.13 0.00", "C 1.23 0.71 0.01", "C -1.23 2.13 0.01", "C 2.46 0.00 0.01", "C -1.23 -6.38 0.01", "C -4.91 -4.25 0.01", "C -2.45 -5.67 0.01", "C -4.91 -1.42 0.01", "C -3.68 0.71 0.01"]}}, "orbital_levels_from_the_vacuum_eV": {"about": "An empty level within 1.2 eV of the vacuum is left out.", "r²SCAN+rVV10": {"free_adsorbate": {"highest_filled": -4.97}}}, "runs_below": "They are those on the slab with its adsorbate, and any that ran out of memory. The references' had like inputs, and are left out with their warnings. The first steps were stopped after six on purpose, which the DFT code can call a failure.", "run_times": ["relaxations with a learned potential, and not DFT (172 atoms): 46 s on one shared H100.", "search for poses with the learned potential PET-MAD-S 1.6.0 and D3 (172 atoms): 2,787 s on 16 vCPUs (Intel Xeon).", "r²SCAN+rVV10 first steps from several poses in the DFT code, 3 runs (172 atoms): 618 to 1,137 s each on 8 vCPUs (AMD EPYC).", "r²SCAN+rVV10 relaxation, 4 runs (172 atoms): 416 to 2,201 s each on 8 vCPUs (AMD EPYC, Intel Xeon).", "r²SCAN+rVV10 single point, 2 runs (172 atoms): 173 to 238 s each on 8 vCPUs (AMD EPYC).", "rev-vdW-DF2 and RPBE single points (172 atoms): 275 s on 8 vCPUs (Intel Xeon)."]}